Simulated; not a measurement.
{"series": "Knocking Hf, kicked with one shared ligand, off a rearranged form of bare monoclinic HfO₂(001), along the normal, after a modification (O replaced by S)", "what_changes": "the coverage, and with it the site", "about": "These values are gathered from the members' own records, and the series may have further members that aren't given here. A pair of members is compared in the methods that have both. The methods disagree on it if two put it in opposite orders, each by more than any stated margin, and it's otherwise too close to tell if one is within that margin. Signs are counted likewise. A percentage is null where the mean size is within the margin. Agreement between methods doesn't show that they're right.", "quantities": [{"quantity": "the least kick that takes it off, in eV", "methods_and_checks": ["Molecular dynamics in r²SCAN in VASP, on few k-points, with each threshold found to within 3%. Where surfaces are compared, each has one site, chosen for its few bonds to the host, and beside a foreign atom if any is. It needn't be the easiest site. A group's atoms all get the same velocity, and the threshold for a recoil of just one of them could be quite different. A sample was searched again in other functionals. Three thresholds in r²SCAN were checked against electron-beam damage. A threshold's largest part is the energy to free an atom, which was checked by 24 elements' cohesive energies, without zero-point or spin–orbit terms. In r²SCAN those are a mean of 0.36 eV (6%) off, and the differences between elements 0.51 eV (25%), of which 94% have the right sign. The three thresholds meet the marks that were set beforehand, and those differences miss theirs, of 20%. Neither check has a surface of this sort, so it's unchecked."], "members": [{"member": "1 in the cell, or 0.9 per nm²: HfS from atom 84, with 7 bonds to Hf and O", "note": "HfO₂S leaves.", "r²SCAN": 21.0}, {"member": "3 in the cell, or 2.8 per nm²: HfS from atom 87, with 6 bonds to Hf, O and S", "note": "HfOS leaves. After a weaker kick it comes back while moving fast sideways, and might then bounce off. Its own record lists doubts.", "r²SCAN": 17.6}, {"member": "9 in the cell, or 8.5 per nm²: HfS from atom 81, with 6 bonds to Hf, O and S", "note": "HfS₂ leaves. Its own record lists doubts.", "r²SCAN": 15.1}, {"member": "12 in the cell, or 11.4 per nm²: HfS from atom 68, with 8 bonds to Hf, O and S", "note": "It probably has to squeeze past another atom. After a weaker kick it comes back while moving fast sideways, and might then bounce off.", "r²SCAN": 19.0}]}, {"quantity": "the frozen removal energy, in eV", "methods_and_checks": ["In VASP, on few k-points. The energy to take the kicked atoms far away with every atom frozen, theirs and the slab's, as single points on the r²SCAN structure. The slab and the free atoms are each neutral, and each the lowest that a few starting spins led to. The other methods start from r²SCAN's electronic states, and only rVV10 has long-range dispersion. Nothing relaxes, so it's more than a desorption energy. It can't be measured."], "members": [{"member": "1 in the cell, or 0.9 per nm²: HfS from atom 84, with 7 bonds to Hf and O", "r²SCAN": 23.34, "r²SCAN+rVV10": 23.82, "PBEsol": 23.02, "RPBE": 20.48, "HSE06": 23.25}, {"member": "3 in the cell, or 2.8 per nm²: HfS from atom 87, with 6 bonds to Hf, O and S", "note": "Its own record lists doubts.", "r²SCAN": 19.49, "r²SCAN+rVV10": 19.97, "PBEsol": 19.01, "RPBE": 16.83, "HSE06": 19.53}, {"member": "9 in the cell, or 8.5 per nm²: HfS from atom 81, with 6 bonds to Hf, O and S", "note": "Its own record lists doubts.", "r²SCAN": 14.71, "r²SCAN+rVV10": 15.21, "PBEsol": 14.44, "RPBE": 12.36, "HSE06": 14.68}, {"member": "12 in the cell, or 11.4 per nm²: HfS from atom 68, with 8 bonds to Hf, O and S", "r²SCAN": 15.55, "r²SCAN+rVV10": 16.07, "PBEsol": 15.3, "RPBE": 13.03, "HSE06": 15.75}], "agreement": {"margin": 0.1, "all methods": {"on_each_member's_sign": {"agree": 4, "disagree": 0}, "on_each_pair's_order": {"agree": 6, "disagree": 0}}, "r²SCAN+rVV10 against r²SCAN": {"on_each_member's_sign": {"agree": 4, "disagree": 0}, "on_each_pair's_order": {"agree": 6, "disagree": 0}, "mean_difference": 0.495, "mean_absolute_difference_as_percent_of_the_mean_size": 2.7, "mean_absolute_difference_in_changes_between_members_as_percent_of_their_mean_size": 0.5}, "PBEsol against r²SCAN": {"on_each_member's_sign": {"agree": 4, "disagree": 0}, "on_each_pair's_order": {"agree": 6, "disagree": 0}, "mean_difference": -0.33, "mean_absolute_difference_as_percent_of_the_mean_size": 1.8, "mean_absolute_difference_in_changes_between_members_as_percent_of_their_mean_size": 2.5}, "RPBE against r²SCAN": {"on_each_member's_sign": {"agree": 4, "disagree": 0}, "on_each_pair's_order": {"agree": 6, "disagree": 0}, "mean_difference": -2.6, "mean_absolute_difference_as_percent_of_the_mean_size": 14.2, "mean_absolute_difference_in_changes_between_members_as_percent_of_their_mean_size": 5.6}, "HSE06 against r²SCAN": {"on_each_member's_sign": {"agree": 4, "disagree": 0}, "on_each_pair's_order": {"agree": 6, "disagree": 0}, "mean_difference": 0.03, "mean_absolute_difference_as_percent_of_the_mean_size": 0.5, "mean_absolute_difference_in_changes_between_members_as_percent_of_their_mean_size": 3.2}}}]}